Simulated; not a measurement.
{"formula": "SrMnGe2", "space_group": "P2_1/m", "property": "plasma frequency and Fermi velocity", "method": {"name": "r²SCAN", "program": "The DFT code and BoltzTraP2 26.3.1", "known_error": "In our tests on 28 metals, its plasma frequencies missed the measured ones by 13% in the median and were mostly too high, most of all in the magnets Fe and FeSn, at 1.7 and 2.6 times the measured."}, "notes": ["BoltzTraP2 interpolated the bands from 432 irreducible k-points. The sums over the Fermi surface are at 300 K, without spin–orbit coupling. The plasma frequency is Drude's, unscreened. All electrons are taken to have one mean free path λ, which isn't calculated. Correlations that make electrons heavier are left out.", "These are the figures of the magnetic order that is given, and can change much with that order.", "The remaining notes are on the crystal's structure and ground state.", "r²SCAN can give a metal moments that are too large, or that the real one lacks, and can choose the wrong order."], "caution": "The crystal's structure or ground state is in some doubt; see the notes after the results.", "values": {"plasma_frequency_eV": 3.02, "rms_fermi_velocity_1e5_m_per_s": 4.89, "resistivity_times_mean_free_path_1e-16_ohm_m2": 28.5, "lowest_plasma_frequency_eV": 1.8, "highest_plasma_frequency_eV": 3.97, "resistivity_times_mean_free_path_along_best_axis_1e-16_ohm_m2": 17.0, "resistivity_times_mean_free_path_along_worst_axis_1e-16_ohm_m2": 71.3}, "structure": {"cell": {"a": 4.72, "b": 4.258, "c": 9.118, "beta": 102.98}, "sites": [["Sr", "2e", 0.0903, 0.25, 0.2031], ["Mn", "2e", 0.3477, 0.25, 0.6324], ["Ge", "2e", 0.4614, 0.25, 0.9193], ["Ge", "2e", 0.7897, 0.25, 0.5127]], "relaxed_in": "r²SCAN", "starting_structure": "a calculated one from the Alexandria database"}, "ground_state": {"method": "r²SCAN", "program": "dft", "energy_above_hull_meV_per_atom": 84, "magnetic_order": "antiferromagnetic"}, "notes_on_the_results": {"notes": ["The plasma frequency is 3.97 eV along b, 2.90 at 3° from a and 1.80 at 3° from the normal to the ab plane, with a root mean square of 3.02. On their own k-mesh, these sums have 0.33 states per eV and atom at the Fermi level.", "The resistivity times λ is 17.0 × 10⁻¹⁶ Ω m² along b, 30.7 at 4° from a and 71.3 at 4° from the normal to the ab plane, with a harmonic mean of 28.5.", "The remaining notes are on the crystal's structure and ground state.", "The crystal's relaxation began in space group Cmcm with 8 atoms in the primitive cell, and didn't keep that symmetry.", "Against the structure on which the magnetic orders were first compared, the lowest one's relaxation strains the crystal by up to 3.1% and shifts atoms by up to 0.16 Å."]}, "run_times": {"this_property": ["r²SCAN single point with band energies, 5 runs (16 atoms, 288 k-points, spin-polarised): from 40 s (bands at 172 k-points) to 74 s (bands at 432 k-points) on 16 vCPUs (AMD EPYC), summing to 4.8 min.", "BoltzTraP2, band interpolation and Boltzmann transport, 3 runs (16 atoms, 16 bands): from 3 s (64 irreducible k-points) to 6 s (432 irreducible k-points) on 4 vCPUs (AMD EPYC), summing to 13 s.", "Together these used 77 vCPU-minutes."]}}